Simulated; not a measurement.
{"material": "amorphous Ga₉₅Zn₅ oxide", "nominal_atomic_percent": {"Ga": 38.38, "O": 59.6, "Zn": 2.02}, "how_its_cells_were_made": "The learned potential PET-MAD-S 1.6 cooled 6 melts of about 99 atoms (starting temperature 2600 to 3200 K) at 58 to 71 K/ps, with its pressure corrected to DFT's, to 45% of their starting temperature, and then to 300 K in a few ps. VASP, in r²SCAN+rVV10 without spin, then relaxed each glass's atoms and volume at 0 K. Springs kept the hot anions from pairing. So fast a quench leaves more disorder than a real glass has, and the composition may really crystallise or unmix.", "cells": 6, "density": {"method": "The volume that VASP's r²SCAN+rVV10 gave after the learned potential's quench.", "known_error": "It was 4% from the measured density (root mean square) in 45 oxide glasses and dense films.", "g_per_cm3": 5.32}, "thermal_conductivity": {"method": "Calculated by the harmonic theory of Allen and Feldman, in r²SCAN+rVV10 without spin, by our plane-wave PAW DFT code. That relaxed each cell's atoms again at its volume, to 0.003 eV/Å, and found its force constants by perturbation theory, at 500 eV and Γ. They were interpolated to 4×4×4 wavevectors, with the long-ranged forces of the Born charges. A mode's diffusivity sums its couplings to the others by the heat flux, and we gave that sum's delta function a Gaussian's standard deviation of 1.1 meV, which is four spacings of the lower half of the modes. The modes have Bose–Einstein statistics, and the structure is frozen at every temperature. Anharmonicity, the long free paths of sound waves, any electrons' heat and a film's interfaces are left out.", "known_error": "It usually reads low, and it failed its check on films. For about 55 bulk oxide glasses at room temperature, it gave a median 0.8 of the measured value, and 0.65 to 1.1 for eight in ten. About a quarter of those were measured as diffusivities, which we multiplied by our own heat capacities. For 19 oxide and nitride films the median was 0.8 too, but that range was 0.5 to 1.6, and it predicted the changes between one laboratory's films no better than assuming none. In–Zn and In–Ga–Zn oxides read 0.45 to 0.75, and no oxide of Hf or Zr could be checked. Other temperatures are nearly unchecked, and the cold values can be much lower still, as Si₃N₄'s was at 100 K.", "numerical_tests": "In tests on three to fourteen oxide cells each, other k-points, a higher cutoff or HSE06 moved the value at 300 K by under 2%. Twice the atoms moved Al₂O₃'s by 2%, and SiO₂'s by −1 ± 8%. VASP's force constants, with our own sum, agreed within 3% in two cells.", "at_300_k_w_per_m_k": 0.921, "its_standard_error_over_the_cells": 0.01, "by_cell_at_300_k_w_per_m_k": {"1": 0.921, "2": 0.914, "3": 0.948, "4": 0.876, "5": 0.973, "6": 0.891}, "thermal_diffusivity_at_300_k_mm2_per_s": 0.352, "by_temperature_w_per_m_k": {"100 K": 0.504, "150 K": 0.675, "200 K": 0.788, "250 K": 0.866, "300 K": 0.921, "400 K": 0.989, "500 K": 1.03, "600 K": 1.05}}, "minimum_thermal_conductivity": {"method": "Cahill and Pohl's formula, for comparison, with the speeds of sound from Voigt's averages of VASP's r²SCAN+rVV10 elastic constants. For those a learned potential proposed how the ions follow a strain.", "known_error": "For about 75 oxides and nitrides, the value at 300 K was a median 1.0 times the measured one, and 0.7 to 1.6 for eight in ten. Such cells' Young's moduli average about a fifth under the measured ones, so the speeds are probably a tenth low.", "longitudinal_and_transverse_speeds_km_per_s": [5.53, 2.88], "at_300_k_w_per_m_k": 1.1, "at_high_temperature_w_per_m_k": 1.2}, "thermodynamics": {"method": "Our harmonic sums over the same r²SCAN+rVV10 modes of our DFT code, at constant volume.", "known_error": "They weren't checked against measurements. They leave out anharmonicity, expansion, the glass transition and the configurational entropy.", "heat_capacity_j_per_g_k": {"100 K": 0.202, "150 K": 0.304, "200 K": 0.384, "250 K": 0.445, "300 K": 0.491, "400 K": 0.551, "500 K": 0.586, "600 K": 0.607}, "vibrational_entropy_at_300_k_j_per_k_and_mole_of_atoms": 19.1, "zero_point_energy_mev_per_atom": 71.0}, "vibrations": {"method": "Our sums over the same harmonic r²SCAN+rVV10 modes and Allen–Feldman diffusivities of our DFT code, with the cells pooled. A participation ratio is 1 where all atoms share a mode's energy equally.", "known_error": "They weren't checked against measurements. In four cells of various glasses, VASP's wavenumbers agreed within about 5 cm⁻¹ (root mean square). So small a cell describes the lowest band poorly, and overstates a localised mode's participation ratio.", "columns": ["per cent of the modes", "their mean diffusivity in mm²/s", "per cent of the conductivity at 300 K", "their mean participation ratio at Γ", "per cent of the infrared intensity at Γ, by the Born charges of every cell"], "by_wavenumber_per_cm": {"0 to 50": [1.1, 1.253, 5.1, 0.21, 0.2], "50 to 100": [6.0, 0.597, 13.6, 0.33, 0.8], "100 to 150": [10.1, 0.481, 18.0, 0.37, 1.5], "150 to 200": [10.3, 0.435, 16.2, 0.41, 2.8], "200 to 250": [9.2, 0.391, 12.6, 0.44, 5.7], "250 to 300": [8.4, 0.342, 9.6, 0.43, 6.3], "300 to 350": [7.6, 0.278, 6.6, 0.42, 6.7], "350 to 400": [5.8, 0.211, 3.6, 0.36, 6.5], "400 to 450": [3.9, 0.162, 1.7, 0.24, 6.5], "450 to 500": [4.2, 0.177, 1.9, 0.2, 11.0], "500 to 550": [4.9, 0.201, 2.3, 0.21, 13.7], "550 to 600": [5.7, 0.208, 2.5, 0.24, 13.9], "600 to 650": [6.0, 0.213, 2.4, 0.24, 9.6], "650 to 700": [5.6, 0.201, 1.9, 0.22, 6.6], "700 to 750": [4.9, 0.167, 1.2, 0.18, 3.6], "750 to 800": [3.7, 0.109, 0.5, 0.1, 2.5], "800 to 850": [2.0, 0.058, 0.1, 0.05, 1.5], "850 to 900": [0.4, 0.027, 0.0, 0.02, 0.3], "900 to 950": [0.1, 0.014, 0.0, 0.02, 0.2]}}, "dielectric_response": {"method": "Perturbation theory in r²SCAN+rVV10 by our DFT code, on a shifted 2×2×2 mesh, with the ions' part from the harmonic modes at Γ. One soft mode can dominate that part in a cell, so these are medians over every cell.", "known_error": "These weren't themselves checked against measurements. In 356 oxide cells both constants were a median 2% above those of a method in VASP, whose static constant erred by about 25% against measured oxides. That one was 1.6 to 1.8 times too high for five of nine films with much La or Zr, and only 0.4 to 0.6 of the four highest measured constants, those of Nb₂O₅, SrTa₂O₆, LaLuO₃ and a bismuth borate.", "electronic_dielectric_constant": 3.62, "static_dielectric_constant": 12.6, "mean_born_charges_e": {"Ga": 2.96, "O": -1.98, "Zn": 2.18}}, "run_times": ["r²SCAN+rVV10 relaxation, perturbation theory with a field and Allen–Feldman sums in our DFT code, 6 runs (99 atoms): 495 to 583 s each on 16 vCPUs (AMD EPYC)."]}